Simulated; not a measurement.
{"formula": "MnBr2Cl", "space_group": "Pnna", "property": "electric field gradients and quadrupole couplings", "method": {"name": "r²SCAN+U+rVV10 (U = 1.7 eV on Mn)", "program": "dft", "known_error": "In our tests on 74 crystals, none a known magnet or with a U, 83 quadrupole couplings lay typically 10% from the measured ones, but small ones can be far off, and in four salts with nearly degenerate d orbitals Fe's Mössbauer splittings were mostly 1.6 to 3 times too large."}, "notes": ["The gradients are for atoms at rest. Vzz is the tensor's principal value of largest size. A coupling is the size of eQVzz/h, for the isotope's tabulated quadrupole moment Q (Stone, IAEA, INDC(NDS)-0833, 2021).", "The gradients are those of the magnetic state, whose order, uneven filling of the orbitals or slight distortion can give a site a gradient or an asymmetry that the structure's symmetry forbids. Where it makes a site's atoms differ, the largest is given. An NQR line leaves out the hyperfine field of that order, which would split it.", "The remaining notes are on the crystal's structure and ground state.", "r²SCAN+U+rVV10 can choose the wrong magnetic order, or give one to a crystal that really has none."], "caution": "Some of these results are doubtful; see the notes after them.", "structure": {"cell": {"a": 6.312, "b": 5.973, "c": 10.803}, "sites": [["Mn", "4c", 0.25, 0, 0.0971], ["Br", "8e", 0.0693, 0.2369, 0.9181], ["Cl", "4d", 0.0943, 0.25, 0.25]], "relaxed_in": "r²SCAN+U+rVV10 (U = 1.7 eV on Mn)", "starting_structure": "a calculated one from the Alexandria database"}, "values": {"sites": {"Mn": {"Vzz_1e21_V_per_m2": 1.69, "asymmetry": 0.15, "isotope": "55Mn", "quadrupole_coupling_size_MHz": 13.5, "highest_NQR_line_MHz": 4.02}, "Br": {"Vzz_1e21_V_per_m2": -30.7, "asymmetry": 0.75, "isotope": "79Br", "quadrupole_coupling_size_MHz": 229, "highest_NQR_line_MHz": 125}, "Cl": {"Vzz_1e21_V_per_m2": 16.2, "asymmetry": 0.37, "Vzz_axis": "at 24° to its shortest bond (to Mn)", "isotope": "35Cl", "quadrupole_coupling_size_MHz": 32.0, "highest_NQR_line_MHz": 16.4}}}, "ground_state": {"method": "r²SCAN+U+rVV10", "program": "dft", "energy_above_hull_meV_per_atom": 111, "magnetic_order": "ferromagnetic"}, "notes_on_the_results": {"notes": ["By Löwdin's projections, Cl's p orbital along the axis of Vzz holds 1.70 electrons, and the two across it 1.93 each on average. These counts move charge from anions to cations, so they compare only between sites with like neighbours, and to about 0.03 electron. In our tests such counts followed large changes of a gradient, but not always those of about 10%.", "At Mn and Br, a coarser mesh of k-points may change the gradient by up to a quarter, or by 0.04 × 10²¹ V/m² where it is small.", "The remaining notes are on the crystal's structure and ground state.", "The electrons with a U may settle in several states, and this is the lowest that a search found in this cell.", "The crystal comes out as a metal with its U, which suits insulators: a U favours moments, and an order of charges or orbitals that would open a gap can be missed."]}, "run_times": {"this_property": ["r²SCAN+U+rVV10 single point with electric field gradients, 2 runs (16 atoms, spin-polarised): 32 s (216 k-points) and 77 s (450 k-points) on 16 vCPUs (AMD EPYC).", "r²SCAN+U+rVV10 single point (16 atoms, 216 k-points, spin-polarised): 52 s on 16 vCPUs (AMD EPYC).", "Together these used 43 vCPU-minutes."]}}